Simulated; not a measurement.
{"formula": "C16H10CdN6S2", "space_group": "P-1", "property": "orbital make-up of the electronic states", "method": {"name": "r²SCAN+rVV10, with Löwdin's projections of the states", "program": "our DFT code", "known_error": "In our tests on 61 crystals, our DFT code and VASP agreed within 0.05 eV on a centre and 1 point on a share nine times in ten, but another choice of orbitals often changes a share by 10 to 60% of itself, and typically moves a centre by 0.1 eV, or by 0.3 for an early metal's d and 0.7 for a metal's p."}, "notes": ["Our DFT code projects the states on free atoms' orbitals, made orthogonal by Löwdin's method, and our own script averages over energy, so counts and shares are approximate.", "A shell's centre is the mean energy of the middle 80% of its filled states, over all its element's atoms, and its marks are the means around their 10% and 90% points. Its count includes its share of the bonds, so a formally empty shell has one too.", "In our tests against measurement (in arXiv:1505.05245 and arXiv:2007.11150), r²SCAN put the d states of Zn and Cd 1.6 to 3.2 eV too high.", "Energies are from the valence-band top, and states are counted down to −12 eV, or −17 for Cd 4d. A shell may have gaps between its marks, so its centre is a mean and needn't be a level. Weight in a distant band can pull a mark far out, and the centre too.", "The shares of the highest filled and the lowest empty state are means over any states that are degenerate with them. Those within 0.3 eV can differ, since a flatter band nearby can outweigh that state.", "The rest of the states lies in shells that aren't named, such as most elements' outer s, or in no orbital, as between the atoms. Most metals' empty p shells aren't projected on, so their neighbours' counts and shares take in part of that weight.", "The remaining notes are on the crystal's structure and ground state.", "The gap in r²SCAN+rVV10 is typically 20 to 30% too narrow, by our tests."], "caution": "Some of these results are doubtful; see the notes after them.", "structure": {"cell": {"a": 5.862, "b": 7.408, "c": 9.184, "alpha": 89.78, "beta": 74.81, "gamma": 87.78}, "sites": [["Cd", "1a", 0, 0, 0], ["C", "2i", 0.0772, 0.2332, 0.4661], ["C", "2i", 0.1335, 0.7229, 0.4276], ["C", "2i", 0.1524, 0.7933, 0.2829], ["C", "2i", 0.2472, 0.1276, 0.5106], ["C", "2i", 0.3229, 0.6111, 0.4637], ["C", "2i", 0.3277, 0.5859, 0.6142], ["C", "2i", 0.4643, 0.2173, 0.0698], ["C", "2i", 0.4988, 0.5236, 0.3501], ["N", "2i", 0.0191, 0.1079, 0.7525], ["N", "2i", 0.2213, 0.0675, 0.6504], ["N", "2i", 0.3578, 0.8489, 0.9162], ["H", "2i", 0.1123, 0.2793, 0.3506], ["H", "2i", 0.1994, 0.656, 0.7048], ["H", "2i", 0.3112, 0.7723, 0.192], ["H", "2i", 0.4137, 0.0892, 0.4302], ["H", "2i", 0.4986, 0.5368, 0.2327], ["S", "2i", 0.2192, 0.3138, 0.049]], "relaxed_in": "r²SCAN+rVV10", "starting_structure": "a measured one from the Crystallography Open Database"}, "values": {"filled_shells": {"Cd 4d": {"electrons_per_atom": 10.0, "centre_eV": -6.73, "lower_mark_eV": -7.5, "upper_mark_eV": -5.1}, "C 2p": {"electrons_per_atom": 2.7, "centre_eV": -4.84, "lower_mark_eV": -9.4, "upper_mark_eV": -1.4}, "N 2p": {"electrons_per_atom": 3.5, "centre_eV": -3.73, "lower_mark_eV": -8.7, "upper_mark_eV": -0.5}, "H 1s": {"electrons_per_atom": 0.7, "centre_eV": -6.01, "lower_mark_eV": -10.0, "upper_mark_eV": -2.9}, "S 3p": {"electrons_per_atom": 4.4, "centre_eV": -1.77, "lower_mark_eV": -5.8, "upper_mark_eV": -0.1}}, "shares_within_0.3_eV_of_the_valence_band_top_percent": {"S 3p": 53, "N 2p": 29, "C 2p": 11, "Cd 4d": 2, "the rest": 4}, "shares_within_0.3_eV_of_the_conduction_band_bottom_percent": {"C 2p": 66, "N 2p": 30, "the rest": 3}, "shares_of_the_highest_filled_state_percent": {"S 3p": 44, "N 2p": 37, "C 2p": 8, "Cd 4d": 2, "the rest": 9}, "shares_of_the_lowest_empty_state_percent": {"C 2p": 66, "N 2p": 30, "the rest": 3}}, "ground_state": {"method": "r²SCAN+rVV10", "program": "our DFT code", "energy_above_hull_meV_per_atom": 286, "magnetic_order": "none"}, "notes_on_the_results": {"notes": ["What a shell has below the lowest energy that is counted, as in the 2s bands of N, O and F, is left out, so its count can be short. That limit may run through a band here, so the marks and centres of H 1s may depend on it."]}, "run_times": {"this_property": ["Our DFT code, r²SCAN+rVV10 single point with density of states (35 atoms, 60 k-points, 560-point k-mesh for the density of states): 96 s on 16 vCPUs (AMD EPYC)."]}}